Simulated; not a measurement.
{"formula": "HfZrCo4", "space_group": "F-43m", "property": "relaxed structure and formation energy", "method": {"name": "r²SCAN", "program": "dft", "known_error": "On magnetic metals in our tests, it missed measured formation enthalpies by 0.08 eV per atom and volumes by 2% on average. Its competing phases and elements may have used any of our builds. Put on one zero, their energies agreed within 0.13 meV per atom in nine of ten, but about one magnetic run in fifty ended in another state."}, "notes": ["A learned potential took the relaxation's first steps, and DFT finished it. No distortion of lower symmetry was looked for, except any that an order of spins or orbitals brings, so the crystal may be unstable against one.", "The values with spin–orbit coupling rest on a further run, with no atom moved and the spins started along c. All the others leave it out.", "The hull is built from a list of measured and predicted phases of these elements, in the same method. Most of those were relaxed by a learned potential and then loosely by DFT, which in a few left the potential's cell as it was.", "In our tests the cohesive energies of 22 transition metals missed by 0.4 eV per atom on average, and a compound carries its elements' errors in proportion.", "The states at the Fermi level are averaged over about 0.1 eV.", "The formation energy is relative to hcp Hf, ω-Zr (lower in r²SCAN than its usual form) and ferromagnetic fcc Co (lower in r²SCAN than its usual form).", "Our list of phases has no other structure of this formula, so none was compared.", "r²SCAN puts the magnetic metals Cr, Fe and Co too low in energy beside many of their compounds, so one that has been made can seem unstable, most of all where that element is among its competing phases. In our tests, the formation energies of CoSb, Co₂P, Zr₂Co, HfCo₂, FeGe, FeSi and Cr₃Si lay about 0.1 to 0.2 eV per atom above measured ones, but those of Pt's alloys with Cr or Fe (CrPt₃, FePt, FePt₃ and Fe₃Pt) lay about as far below.", "r²SCAN can give a metal moments that are too large, or that the real one lacks, and can choose the wrong order."], "values": {"formation_energy_eV_per_atom": -0.243, "energy_above_hull_meV_per_atom": 37, "cohesive_energy_eV_per_atom": 5.4, "band_gap_eV": 0.0, "states_at_fermi_level_per_eV_per_atom": 0.51, "unenhanced_sommerfeld_coefficient_mJ_per_K2_per_mol_of_atoms": 1.21, "density_g_per_cm3": 10.14, "volume_Å3_per_atom": 13.8, "magnetic_order": "ferromagnetic", "kind_of_order_is_decided_in_this_method": true, "net_moment_μB_per_formula_unit": 4.06, "formation_energy_with_spin_orbit_eV_per_atom": -0.247, "band_gap_with_spin_orbit_eV": 0.0, "states_at_fermi_level_with_spin_orbit_per_eV_per_atom": 0.53, "dimensions_of_bonding": 3, "is_polar": false, "nearest_neighbours_Å": {"Co–Co": 2.44, "Hf–Co": 2.87, "Zr–Co": 2.87}, "neighbours": {"Hf": "12 Co at 2.87 Å and 4 Zr at 3.00 Å", "Zr": "12 Co at 2.87 Å and 4 Hf at 3.00 Å", "Co": "6 Co (3 at 2.44 and 3 at 2.45 Å), 3 Hf at 2.87 Å and 3 Zr at 2.87 Å [icosahedron]"}, "lowest_mixture_of_other_formulas": [{"formula": "Zr6Co23", "space_group": "Fm-3m", "share_of_atoms": 0.569, "formation_energy_eV_per_atom": -0.195, "structure_is_from": "the Materials Project"}, {"formula": "HfCo", "space_group": "Pm-3m", "share_of_atoms": 0.333, "formation_energy_eV_per_atom": -0.412, "structure_is_from": "the Materials Project"}, {"formula": "ZrCo", "space_group": "Pm-3m", "share_of_atoms": 0.098, "formation_energy_eV_per_atom": -0.318, "structure_is_from": "the Materials Project"}], "energy_above_that_mixture_meV_per_atom": 37}, "structure": {"cell": {"a": 6.919}, "sites": [["Hf", "4a", 0, 0, 0], ["Zr", "4c", 0.25, 0.25, 0.25], ["Co", "16e", 0.6252, 0.6252, 0.6252]], "relaxed_in": "r²SCAN", "before_relaxation": {"source": "a calculated one from the Alexandria database", "space_group": "F-43m", "cell": {"a": 6.897}, "sites": [["Hf", "4a", 0, 0, 0], ["Zr", "4c", 0.25, 0.25, 0.25], ["Co", "16e", 0.6255, 0.6255, 0.6255]]}}, "notes_on_the_results": {"notes": ["The relaxed crystal is itself among the listed phases, one built by analogy with a form of HfZrFe₄."]}, "run_times": {"relaxation_and_ground_state": ["The learned potential PET-OMat, first guess at the structure, which DFT may not use (6 atoms): 6 s on 4 vCPUs (AMD EPYC).", "r²SCAN single point, 13 runs: from 8 s (6 atoms, 7×7×7 k-mesh, light settings) to 59 s (6 atoms, 1,024 k-points, spin-polarised) on 4 vCPUs (Intel Xeon), summing to 6.4 min.", "r²SCAN single point (12 atoms, 500 k-points, spin-polarised): 28 s on 16 vCPUs (Intel Xeon).", "r²SCAN relaxation (6 atoms, 8×8×8 k-mesh, spin-polarised, 7 steps): 35 s on 4 vCPUs (Intel Xeon).", "r²SCAN relaxation, 3 runs (spin-polarised): from 17 s (6 atoms, 8×8×8 k-mesh, 8 steps) to 33 s (12 atoms, 256 k-points, 7 steps) on 16 vCPUs, summing to 76 s.", "r²SCAN single point (6 atoms, 7×7×7 k-mesh, spin-polarised, light settings): 22 s on 4 vCPUs (Intel Xeon).", "r²SCAN single point with band energies (6 atoms, 10×10×10 k-mesh, bands at 108 k-points, spin-polarised): 42 s on 4 vCPUs (Intel Xeon).", "r²SCAN single point with density of states (6 atoms, 6×6×6 k-mesh, 12×12×12 k-mesh for the density of states, spin-polarised): 23 s on 4 vCPUs (Intel Xeon).", "r²SCAN+SOC single point with density of states (6 atoms, 6×6×6 k-mesh, 12×12×12 k-mesh for the density of states): 33 s on 16 vCPUs (AMD EPYC).", "Together these used 71 vCPU-minutes."]}}